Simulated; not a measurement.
{"formula": "PbSn3Cl8", "space_group": "Pm-3m", "property": "orbital make-up of the electronic states", "method": {"name": "r²SCAN+rVV10, with Löwdin's projections of the states", "program": "our DFT code", "known_error": "In our tests on 61 crystals, our DFT code and VASP agreed within 0.05 eV on a centre and 1 point on a share nine times in ten, but another choice of orbitals often changes a share by 10 to 60% of itself, and typically moves a centre by 0.1 eV, or by 0.3 for an early metal's d and 0.7 for a metal's p."}, "notes": ["Our DFT code projects the states on free atoms' orbitals, made orthogonal by Löwdin's method, and our own script averages over energy, so counts and shares are approximate.", "A shell's centre is the mean energy of the middle 80% of its filled states, over all its element's atoms, and its marks are the means around their 10% and 90% points. Its count includes its share of the bonds, so a formally empty shell has one too.", "Energies are from the valence-band top, and states are counted down to −17 eV. A shell may have gaps between its marks, so its centre is a mean and needn't be a level. Weight in a distant band can pull a mark far out, and the centre too.", "The shares of the highest filled and the lowest empty state are means over any states that are degenerate with them. Those within 0.3 eV can differ, since a flatter band nearby can outweigh that state.", "The rest of the states lies in shells that aren't named, such as most elements' outer s, or in no orbital, as between the atoms.", "These states are calculated without spin–orbit coupling, which would split Pb 6p and Sn 5p.", "The remaining notes are on the crystal's structure and ground state.", "Without spin–orbit coupling, the gap in r²SCAN+rVV10 of a halide of Tl or Pb is typically about 10% too narrow.", "With spin–orbit coupling a gap in r²SCAN+rVV10 is usually too narrow, so it needn't be nearer the real one than the gap without."], "caution": "The crystal's structure or ground state is in some doubt; see the notes after the results.", "structure": {"cell": {"a": 6.893}, "sites": [["Pb", "1a", 0, 0, 0], ["Sn", "3c", 0, 0.5, 0.5], ["Cl", "8g", 0.2515, 0.2515, 0.2515]], "relaxed_in": "r²SCAN+rVV10", "starting_structure": "a calculated one from the Alexandria database"}, "values": {"filled_shells": {"Pb 6s": {"electrons_per_atom": 2.0, "centre_eV": -6.37, "lower_mark_eV": -7.6, "upper_mark_eV": -1.1}, "Pb 6p": {"electrons_per_atom": 1.2, "centre_eV": null, "lower_mark_eV": null, "upper_mark_eV": -2.2}, "Sn 5s": {"electrons_per_atom": 2.0, "centre_eV": -4.42, "lower_mark_eV": -6.7, "upper_mark_eV": -0.4}, "Sn 5p": {"electrons_per_atom": 1.2, "centre_eV": null, "lower_mark_eV": null, "upper_mark_eV": -2.2}, "Cl 3p": {"electrons_per_atom": 5.5, "centre_eV": -2.28, "lower_mark_eV": -4.2, "upper_mark_eV": -0.8}}, "shares_within_0.3_eV_of_the_valence_band_top_percent": {"Cl 3p": 68, "Sn 5s": 31, "the rest": 1}, "shares_within_0.3_eV_of_the_conduction_band_bottom_percent": {"Sn 5p": 74, "Pb 6p": 8, "Cl 3p": 5, "the rest": 13}, "shares_of_the_highest_filled_state_percent": {"Cl 3p": 70, "Sn 5s": 30}, "shares_of_the_lowest_empty_state_percent": {"Sn 5p": 83, "Cl 3p": 2, "the rest": 14}}, "ground_state": {"method": "r²SCAN+rVV10", "program": "our DFT code", "energy_above_hull_meV_per_atom": 63, "magnetic_order": "none"}, "notes_on_the_results": {"notes": ["Part of Pb 6p lies far down, among the s bands, which pull its lower mark down to −14.7 eV, and can pull its centre too, which comes out at −4.94 eV, so neither is given as a value.", "Part of Sn 5p lies far down, among the s bands, which pull its lower mark down to −14.7 eV, and can pull its centre too, which comes out at −4.77 eV, so neither is given as a value.", "The remaining notes are on the crystal's structure and ground state.", "The crystal's relaxation began in space group R-3m with 12 atoms in the primitive cell, and ended within 0.03 Å of the higher symmetry of space group Pm-3m.", "The crystal's strongest bonds, judged by their lengths, formed layers before its relaxation, and now form a three-dimensional network."]}, "run_times": {"this_property": ["Our DFT code, r²SCAN+rVV10 single point with density of states (12 atoms, 4×4×4 k-mesh, 8×8×8 k-mesh for the density of states): 19 s on 16 vCPUs (Intel Xeon)."]}}